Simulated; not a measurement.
{"material": "amorphous Al₀.₉Zr₀.₁O₁.₃₃N₀.₁₅ on SiGe", "family": "amorphous insulators on silicon, germanium and other cubic channels", "design": {"channel": "SiGe", "host": "Al", "guest": "Zr", "share": 0.1, "nitrogen": 0.1}, "what": "one periodic stack of amorphous Al₀.₉Zr₀.₁O₁.₃₃N₀.₁₅ and SiGe(001), with two interfaces", "formula": "Al52Zr6Ge44N10O91Si44", "method": "A stack is periodic, with two abrupt interfaces on SiGe(001), and has no native oxide, interlayer, hydrogen or fixed charge. The insulator has just enough extra anions to take the electrons of the faces' cut bonds. The channel is an unstrained, ordered cell of eight atoms, and not a random alloy. The insulator was melted and quenched between the faces by the learned potential PET-MAD, with every mass set to 25 u, under restraints that keep the channel whole, its back bonds free of anions, the anions apart and the film unpolarised. Then r²SCAN relaxed it for up to about eight steps at one k-point, with the channel's inner planes held, and lined up the two sides by the potentials at their atoms. The insulator's edges are medians over 6 cells of the glass alone, which PET-MAD quenched and r²SCAN relaxed. They are from PBE0 with 1/ε∞ of exact exchange, in one snapshot of PET-MAD's zero-point and 300 K vibrations. The channel's edges are HSE06's at r²SCAN's lattice, with the valence edge raised as spin–orbit coupling raises r²SCAN's. The code is our DFT code, but for the channel's lattice and spin–orbit shift and the glass's ε∞, which are VASP's.", "check_against_measurements": {"summary": "This method failed its check, against internal photoemission from one group on 12 channels and photoemission from seven groups on silicon. Between channels, a change in the insulator's conduction edge over the channel's valence edge was 0.68 eV off (root mean square), where 0.5 was allowed and predicting no change gives 0.70. A change of insulator was 0.69 eV off for electrons, against 0.64, and 0.87 for holes, against 0.92. Without silica, both were about twice as far off as predicting no change. Against internal photoemission, the conduction edges of insulators other than silica lay 0.5 eV too low on silicon, on average, and 0.5 eV too high on germanium. Barriers for holes were 0.7 eV too high on average, and Al₂O₃'s and HfO₂'s on silicon 0.9 to 2.3 eV too high. Nine of the alloy channels weren't compared, SiGe among them. The channel's gap, which the barrier for electrons subtracts, is unchecked, as are the density, the permittivity and the bonds.", "properties": {}}, "caveats": ["The potential feels no long-range field, and it sets where the ions near the interface end up, and so the interface's dipole. Melting eight pairs again in r²SCAN moved their mean barriers by up to 0.7 eV, and the standard errors leave that out.", "A stack has a gap if r²SCAN gives it over 0.3 eV at its one k-point. The others are averaged in, and the mean is unsound if they are the majority.", "By our own rule, a cell is partly crystallised if its cations' strongest Bragg peak is over half a perfect crystal's. Glassy ones have 0.15 to 0.4 of it, and some lie between.", "The hybrid's gaps of these glasses can miss those of real films by about 2 eV either way. Silica's is 9.9 eV against a measured 8.9 (Afanas'ev and Stesmans, 2000)."], "this_stack": {"electron_barrier_ev": 1.748, "hole_barrier_ev": 3.901, "r2scan_gap_at_one_k_point_ev": 0.757}, "mean_of_all_stacks": {"electron_barrier_ev": 2.178, "hole_barrier_ev": 3.475, "percent_with_a_gap": 100.0}, "partly_crystallised": false, "strongest_bragg_peak_of_the_cations": 0.235, "mean_atom_of_the_channel_faces": {"bonds_to_insulator_anions": 1.938, "bonds_to_insulator_cations": 0.062, "bonds_along_the_face": 0.0, "share_with_under_four_bonds": 0.062}, "largest_force_left_ev_angstrom": 0.105, "quench_ps": 14.1, "structure_from_learned_potential": {"lattice_angstrom": [[11.106, 0.0, 0.0], [0.0, 11.106, 0.0], [0.0, 0.0, 32.193]], "sites_fractional": [["Si", 0.0039, 0.038, 0.4404], ["Ge", 0.2151, 0.2188, 0.4213], ["Si", 0.9914, 0.4896, 0.4291], ["Ge", 0.2782, 0.7808, 0.4323], ["Si", 0.4797, 0.9942, 0.4305], ["Ge", 0.7748, 0.2906, 0.4364], ["Si", 0.511, 0.5247, 0.4295], ["Ge", 0.7586, 0.7346, 0.4308], ["Si", 0.1195, 0.3809, 0.3855], ["Ge", 0.3795, 0.1236, 0.3843], ["Si", 0.1108, 0.8857, 0.396], ["Ge", 0.3821, 0.6387, 0.3867], ["Si", 0.6229, 0.3825, 0.3899], ["Ge", 0.8789, 0.1379, 0.3909], ["Si", 0.6265, 0.8832, 0.3919], ["Ge", 0.8888, 0.6223, 0.3842], ["Si", 0.0023, 0.2506, 0.3442], ["Ge", 0.2388, 0.9962, 0.3462], ["Si", 0.0099, 0.7581, 0.3462], ["Ge", 0.2518, 0.5065, 0.3457], ["Si", 0.5067, 0.2548, 0.3455], ["Ge", 0.7513, 0.0069, 0.3477], ["Si", 0.5116, 0.7567, 0.3451], ["Ge", 0.7459, 0.5014, 0.3445], ["Si", 0.1223, 0.125, 0.3019], ["Ge", 0.3778, 0.375, 0.3019], ["Si", 0.1223, 0.625, 0.3019], ["Ge", 0.3778, 0.875, 0.3019], ["Si", 0.6223, 0.125, 0.3019], ["Ge", 0.8778, 0.375, 0.3019], ["Si", 0.6223, 0.625, 0.3019], ["Ge", 0.8778, 0.875, 0.3019], ["Si", 0.0027, 0.0, 0.2587], ["Ge", 0.2472, 0.25, 0.2587], ["Si", 0.0027, 0.5, 0.2587], ["Ge", 0.2472, 0.75, 0.2587], ["Si", 0.5027, 0.0, 0.2587], ["Ge", 0.7472, 0.25, 0.2587], ["Si", 0.5027, 0.5, 0.2587], ["Ge", 0.7472, 0.75, 0.2587], ["Si", 0.1223, 0.375, 0.2156], ["Ge", 0.3778, 0.125, 0.2156], ["Si", 0.1223, 0.875, 0.2156], ["Ge", 0.3778, 0.625, 0.2156], ["Si", 0.6223, 0.375, 0.2156], ["Ge", 0.8778, 0.125, 0.2156], ["Si", 0.6223, 0.875, 0.2156], ["Ge", 0.8778, 0.625, 0.2156], ["Si", 0.0027, 0.25, 0.1725], ["Ge", 0.2472, 0.0, 0.1725], ["Si", 0.0027, 0.75, 0.1725], ["Ge", 0.2472, 0.5, 0.1725], ["Si", 0.5027, 0.25, 0.1725], ["Ge", 0.7472, 0.0, 0.1725], ["Si", 0.5027, 0.75, 0.1725], ["Ge", 0.7472, 0.5, 0.1725], ["Si", 0.1223, 0.125, 0.1294], ["Ge", 0.3778, 0.375, 0.1294], ["Si", 0.1223, 0.625, 0.1294], ["Ge", 0.3778, 0.875, 0.1294], ["Si", 0.6223, 0.125, 0.1294], ["Ge", 0.8778, 0.375, 0.1294], ["Si", 0.6223, 0.625, 0.1294], ["Ge", 0.8778, 0.875, 0.1294], ["Si", 0.9989, 0.0109, 0.0858], ["Ge", 0.2523, 0.2462, 0.0854], ["Si", 0.0102, 0.494, 0.0837], ["Ge", 0.247, 0.7498, 0.0853], ["Si", 0.5107, 0.997, 0.085], ["Ge", 0.7571, 0.2415, 0.0828], ["Si", 0.4991, 0.5039, 0.0873], ["Ge", 0.7547, 0.7432, 0.0876], ["Si", 0.1339, 0.3669, 0.0382], ["Ge", 0.3947, 0.131, 0.0425], ["Si", 0.1193, 0.8844, 0.0466], ["Ge", 0.3811, 0.6302, 0.0413], ["Si", 0.6247, 0.3783, 0.0481], ["Ge", 0.8967, 0.127, 0.0315], ["Si", 0.6385, 0.8697, 0.0441], ["Ge", 0.8936, 0.6313, 0.0433], ["Si", 0.0661, 0.225, 0.9855], ["Ge", 0.2562, 0.0031, 0.0042], ["Si", 0.9961, 0.7777, 0.0003], ["Ge", 0.2695, 0.4897, 0.9953], ["Si", 0.4901, 0.2883, 0.0021], ["Ge", 0.7834, 0.9607, 0.9956], ["Si", 0.5369, 0.7277, 0.0022], ["Ge", 0.7415, 0.5153, 0.0076], ["Al", 0.4167, 0.3676, 0.6098], ["O", 0.2145, 0.4693, 0.8511], ["O", 0.8382, 0.2147, 0.6364], ["Al", 0.6622, 0.6411, 0.5007], ["Al", 0.2805, 0.5298, 0.6685], ["Al", 0.6777, 0.3765, 0.8122], ["O", 0.2937, 0.643, 0.704], ["Al", 0.15, 0.7381, 0.9269], ["O", 0.8031, 0.7036, 0.4878], ["O", 0.1765, 0.7397, 0.7805], ["O", 0.6245, 0.1795, 0.7329], ["Al", 0.5463, 0.928, 0.7835], ["O", 0.2848, 0.705, 0.8987], ["Al", 0.1216, 0.3576, 0.6368], ["O", 0.4251, 0.4756, 0.6514], ["O", 0.9246, 0.14, 0.5545], ["O", 0.6181, 0.782, 0.8035], ["O", 0.7662, 0.339, 0.5772], ["Al", 0.0786, 0.3961, 0.7278], ["Zr", 0.426, 0.8336, 0.9059], ["O", 0.0977, 0.1862, 0.641], ["N", 0.9388, 0.6657, 0.5827], ["O", 0.9343, 0.7765, 0.6736], ["Al", 0.7388, 0.2305, 0.8706], ["Al", 0.7196, 0.3098, 0.717], ["O", 0.7042, 0.4043, 0.7583], ["O", 0.0205, 0.6898, 0.9021], ["Al", 0.566, 0.5336, 0.8645], ["N", 0.8969, 0.8575, 0.9689], ["O", 0.0657, 0.5579, 0.4633], ["Zr", 0.8108, 0.0965, 0.7699], ["Al", 0.9555, 0.1996, 0.6763], ["O", 0.0463, 0.3188, 0.8552], ["Al", 0.2598, 0.8767, 0.7764], ["O", 0.004, 0.3573, 0.6801], ["O", 0.7701, 0.9734, 0.7145], ["N", 0.2266, 0.9722, 0.7337], ["O", 0.6834, 0.0059, 0.7932], ["Al", 0.483, 0.9765, 0.6246], ["N", 0.7929, 0.246, 0.8163], ["O", 0.9923, 0.046, 0.7027], ["O", 0.8457, 0.2419, 0.9077], ["Al", 0.849, 0.0378, 0.5258], ["Al", 0.0403, 0.535, 0.5835], ["N", 0.7284, 0.266, 0.4886], ["O", 0.6205, 0.6225, 0.4472], ["O", 0.5259, 0.083, 0.4659], ["O", 0.4935, 0.6904, 0.8608], ["Al", 0.5061, 0.1971, 0.7715], ["Al", 0.6033, 0.1655, 0.5019], ["Al", 0.0036, 0.7541, 0.624], ["O", 0.7866, 0.4498, 0.961], ["O", 0.9099, 0.0047, 0.4767], ["O", 0.5456, 0.2868, 0.6102], ["Al", 0.7466, 0.4764, 0.9106], ["Al", 0.3373, 0.0736, 0.8338], ["O", 0.5871, 0.0595, 0.6513], ["O", 0.6771, 0.0485, 0.531], ["Al", 0.103, 0.0788, 0.7426], ["O", 0.5663, 0.5802, 0.72], ["O", 0.6036, 0.7642, 0.5284], ["O", 0.3893, 0.3828, 0.9856], ["O", 0.0129, 0.3779, 0.5921], ["O", 0.2219, 0.9775, 0.8166], ["O", 0.8211, 0.887, 0.549], ["Al", 0.6783, 0.5629, 0.7562], ["Al", 0.0773, 0.02, 0.8332], ["O", 0.3157, 0.2459, 0.9069], ["Al", 0.2828, 0.8545, 0.6175], ["O", 0.5996, 0.8795, 0.8861], ["O", 0.2325, 0.5167, 0.9425], ["O", 0.0135, 0.8757, 0.837], ["O", 0.0049, 0.6129, 0.8197], ["Zr", 0.3565, 0.4034, 0.8039], ["O", 0.4375, 0.4703, 0.4687], ["O", 0.408, 0.5667, 0.794], ["Al", 0.9594, 0.2611, 0.8102], ["O", 0.5269, 0.3119, 0.8094], ["O", 0.8258, 0.7488, 0.8632], ["Al", 0.2934, 0.54, 0.8937], ["Al", 0.4729, 0.4391, 0.5199], ["Al", 0.6289, 0.0358, 0.7016], ["O", 0.3545, 0.9979, 0.8829], ["Al", 0.2822, 0.2541, 0.7113], ["O", 0.6089, 0.6153, 0.6283], ["O", 0.6739, 0.3859, 0.6715], ["O", 0.6102, 0.1393, 0.8834], ["O", 0.3883, 0.8926, 0.447], ["Al", 0.9065, 0.7563, 0.5341], ["O", 0.9594, 0.8118, 0.7503], ["O", 0.3477, 0.7195, 0.591], ["O", 0.1127, 0.714, 0.9786], ["O", 0.1415, 0.2309, 0.7346], ["O", 0.2854, 0.2281, 0.828], ["O", 0.5587, 0.8737, 0.5919], ["O", 0.1328, 0.836, 0.6223], ["O", 0.4276, 0.4594, 0.8782], ["Al", 0.6781, 0.0079, 0.9052], ["Al", 0.9058, 0.2592, 0.5864], ["O", 0.8487, 0.2212, 0.7208], ["N", 0.614, 0.5222, 0.534], ["O", 0.3298, 0.1333, 0.6785], ["O", 0.6788, 0.0074, 0.9583], ["Zr", 0.531, 0.671, 0.5804], ["O", 0.2024, 0.4719, 0.771], ["O", 0.6737, 0.6116, 0.8951], ["O", 0.3137, 0.9468, 0.9555], ["Al", 0.5722, 0.5212, 0.6713], ["O", 0.129, 0.1041, 0.8787], ["Al", 0.9244, 0.6244, 0.8674], ["O", 0.0589, 0.3052, 0.9434], ["Zr", 0.4932, 0.2776, 0.9028], ["O", 0.8828, 0.4085, 0.447], ["Al", 0.686, 0.368, 0.5321], ["O", 0.3274, 0.0156, 0.6028], ["O", 0.5299, 0.2918, 0.527], ["O", 0.8081, 0.6229, 0.739], ["O", 0.2789, 0.2908, 0.6121], ["O", 0.2669, 0.7077, 0.4799], ["N", 0.0001, 0.1041, 0.7919], ["N", 0.1724, 0.53, 0.6242], ["O", 0.6435, 0.5424, 0.8134], ["O", 0.6324, 0.6237, 0.9903], ["O", 0.3879, 0.2847, 0.7497], ["O", 0.8932, 0.4806, 0.8863], ["Al", 0.1926, 0.2543, 0.8725], ["Al", 0.1277, 0.6612, 0.4979], ["Al", 0.216, 0.0232, 0.9183], ["Al", 0.2496, 0.1409, 0.6284], ["O", 0.1579, 0.1096, 0.9707], ["Al", 0.3584, 0.9813, 0.7024], ["O", 0.4837, 0.7746, 0.9584], ["O", 0.3929, 0.486, 0.5669], ["O", 0.0581, 0.5735, 0.7236], ["Al", 0.936, 0.6729, 0.7187], ["Al", 0.2016, 0.6187, 0.7449], ["Zr", 0.9332, 0.8685, 0.9012], ["Al", 0.0906, 0.4746, 0.814], ["Al", 0.6602, 0.9002, 0.5504], ["O", 0.2255, 0.3908, 0.69], ["O", 0.4603, 0.0679, 0.8], ["Al", 0.9593, 0.341, 0.9038], ["O", 0.8255, 0.9986, 0.8865], ["O", 0.1167, 0.8952, 0.9158], ["O", 0.1526, 0.5713, 0.5433], ["Al", 0.694, 0.2934, 0.6252], ["N", 0.1222, 0.1264, 0.4501], ["O", 0.3885, 0.8853, 0.659], ["O", 0.036, 0.7808, 0.5077], ["O", 0.4067, 0.8332, 0.7888], ["Al", 0.0247, 0.7649, 0.7984], ["Al", 0.6644, 0.7513, 0.859], ["O", 0.0009, 0.3845, 0.7794], ["Al", 0.4789, 0.7012, 0.8051], ["O", 0.5517, 0.2467, 0.9587], ["Al", 0.2657, 0.582, 0.5806], ["Al", 0.9132, 0.908, 0.7064], ["N", 0.6503, 0.3801, 0.8763], ["O", 0.5066, 0.9676, 0.7282]]}, "structure_after_r2scan": {"lattice_angstrom": [[11.106, 0.0, 0.0], [0.0, 11.106, 0.0], [0.0, 0.0, 32.193]], "sites_fractional": [["Si", 0.0026, 0.0292, 0.4405], ["Ge", 0.2135, 0.2055, 0.4221], ["Si", 0.9904, 0.4793, 0.428], ["Ge", 0.2747, 0.7752, 0.4328], ["Si", 0.4785, 0.9842, 0.4296], ["Ge", 0.7721, 0.2852, 0.436], ["Si", 0.5055, 0.5173, 0.4286], ["Ge", 0.7529, 0.7223, 0.4302], ["Si", 0.1201, 0.3687, 0.3859], ["Ge", 0.3804, 0.1189, 0.3846], ["Si", 0.1091, 0.8794, 0.3968], ["Ge", 0.3767, 0.6339, 0.3867], ["Si", 0.621, 0.3766, 0.3903], ["Ge", 0.8779, 0.1336, 0.3918], ["Si", 0.6267, 0.8762, 0.3918], ["Ge", 0.889, 0.6169, 0.3842], ["Si", 0.9988, 0.2467, 0.3439], ["Ge", 0.236, 0.9931, 0.3464], ["Si", 0.0079, 0.7559, 0.3459], ["Ge", 0.2476, 0.5003, 0.3455], ["Si", 0.5042, 0.2519, 0.3452], ["Ge", 0.7503, 0.0039, 0.3475], ["Si", 0.5082, 0.7521, 0.3451], ["Ge", 0.7431, 0.4984, 0.3446], ["Si", 0.1223, 0.125, 0.3019], ["Ge", 0.3778, 0.375, 0.3019], ["Si", 0.1223, 0.625, 0.3019], ["Ge", 0.3778, 0.875, 0.3019], ["Si", 0.6223, 0.125, 0.3019], ["Ge", 0.8778, 0.375, 0.3019], ["Si", 0.6223, 0.625, 0.3019], ["Ge", 0.8778, 0.875, 0.3019], ["Si", 0.0027, 0.0, 0.2587], ["Ge", 0.2472, 0.25, 0.2587], ["Si", 0.0027, 0.5, 0.2587], ["Ge", 0.2472, 0.75, 0.2587], ["Si", 0.5027, 0.0, 0.2587], ["Ge", 0.7472, 0.25, 0.2587], ["Si", 0.5027, 0.5, 0.2587], ["Ge", 0.7472, 0.75, 0.2587], ["Si", 0.1223, 0.375, 0.2156], ["Ge", 0.3778, 0.125, 0.2156], ["Si", 0.1223, 0.875, 0.2156], ["Ge", 0.3778, 0.625, 0.2156], ["Si", 0.6223, 0.375, 0.2156], ["Ge", 0.8778, 0.125, 0.2156], ["Si", 0.6223, 0.875, 0.2156], ["Ge", 0.8778, 0.625, 0.2156], ["Si", 0.0027, 0.25, 0.1725], ["Ge", 0.2472, 0.0, 0.1725], ["Si", 0.0027, 0.75, 0.1725], ["Ge", 0.2472, 0.5, 0.1725], ["Si", 0.5027, 0.25, 0.1725], ["Ge", 0.7472, 0.0, 0.1725], ["Si", 0.5027, 0.75, 0.1725], ["Ge", 0.7472, 0.5, 0.1725], ["Si", 0.1223, 0.125, 0.1294], ["Ge", 0.3778, 0.375, 0.1294], ["Si", 0.1223, 0.625, 0.1294], ["Ge", 0.3778, 0.875, 0.1294], ["Si", 0.6223, 0.125, 0.1294], ["Ge", 0.8778, 0.375, 0.1294], ["Si", 0.6223, 0.625, 0.1294], ["Ge", 0.8778, 0.875, 0.1294], ["Si", 0.9965, 0.0118, 0.0858], ["Ge", 0.2511, 0.2457, 0.0856], ["Si", 0.0073, 0.4934, 0.0841], ["Ge", 0.2451, 0.7498, 0.0858], ["Si", 0.508, 0.997, 0.0855], ["Ge", 0.7549, 0.2423, 0.0835], ["Si", 0.4961, 0.5041, 0.0875], ["Ge", 0.7525, 0.743, 0.0879], ["Si", 0.1277, 0.3624, 0.0385], ["Ge", 0.3886, 0.1259, 0.0417], ["Si", 0.112, 0.8798, 0.0475], ["Ge", 0.373, 0.626, 0.041], ["Si", 0.6192, 0.3752, 0.0488], ["Ge", 0.8864, 0.1239, 0.0313], ["Si", 0.6301, 0.8654, 0.0447], ["Ge", 0.8864, 0.6262, 0.0431], ["Si", 0.0532, 0.221, 0.987], ["Ge", 0.2442, 0.9991, 0.0051], ["Si", 0.9871, 0.774, 0.0015], ["Ge", 0.2643, 0.4797, 0.9962], ["Si", 0.4851, 0.2837, 0.0032], ["Ge", 0.7716, 0.9554, 0.997], ["Si", 0.5289, 0.7227, 0.0031], ["Ge", 0.7322, 0.5113, 0.008], ["Al", 0.4042, 0.3569, 0.6098], ["O", 0.1948, 0.4595, 0.8522], ["O", 0.824, 0.206, 0.6366], ["Al", 0.6539, 0.6322, 0.5007], ["Al", 0.2662, 0.5176, 0.6692], ["Al", 0.6568, 0.3663, 0.8132], ["O", 0.2744, 0.6289, 0.7055], ["Al", 0.1311, 0.7322, 0.9267], ["O", 0.7953, 0.6936, 0.4876], ["O", 0.1548, 0.7292, 0.7813], ["O", 0.6051, 0.1689, 0.734], ["Al", 0.5245, 0.9179, 0.785], ["O", 0.2661, 0.6955, 0.8996], ["Al", 0.1081, 0.3467, 0.6374], ["O", 0.4108, 0.4652, 0.6515], ["O", 0.9156, 0.1258, 0.5565], ["O", 0.5953, 0.7736, 0.8054], ["O", 0.7561, 0.33, 0.5771], ["Al", 0.0596, 0.3856, 0.729], ["Zr", 0.4055, 0.8261, 0.9081], ["O", 0.0836, 0.1763, 0.6418], ["N", 0.9272, 0.6534, 0.5827], ["O", 0.9136, 0.7668, 0.6738], ["Al", 0.718, 0.2205, 0.8719], ["Al", 0.7004, 0.2991, 0.7176], ["O", 0.6836, 0.393, 0.759], ["O", 0.001, 0.6819, 0.9026], ["Al", 0.5463, 0.5226, 0.8653], ["N", 0.8848, 0.8515, 0.9702], ["O", 0.0666, 0.5458, 0.4624], ["Zr", 0.7899, 0.0874, 0.7712], ["Al", 0.9387, 0.1908, 0.6771], ["O", 0.0262, 0.3103, 0.8562], ["Al", 0.2379, 0.8667, 0.7774], ["O", 0.9882, 0.3477, 0.6807], ["O", 0.751, 0.9637, 0.7154], ["N", 0.2065, 0.9606, 0.7341], ["O", 0.6622, 0.9958, 0.7938], ["Al", 0.4668, 0.963, 0.6249], ["N", 0.7718, 0.236, 0.8173], ["O", 0.9733, 0.0365, 0.7031], ["O", 0.8265, 0.232, 0.9084], ["Al", 0.8431, 0.0259, 0.5257], ["Al", 0.0306, 0.5238, 0.5835], ["N", 0.7273, 0.2563, 0.4887], ["O", 0.6143, 0.6147, 0.4471], ["O", 0.5249, 0.0731, 0.4651], ["O", 0.474, 0.6796, 0.8626], ["Al", 0.4861, 0.1862, 0.7723], ["Al", 0.6009, 0.1559, 0.501], ["Al", 0.9849, 0.7446, 0.6241], ["O", 0.7736, 0.4416, 0.9614], ["O", 0.9073, 0.9973, 0.477], ["O", 0.5347, 0.2788, 0.6102], ["Al", 0.727, 0.466, 0.9116], ["Al", 0.3154, 0.0651, 0.8347], ["O", 0.5669, 0.0467, 0.6529], ["O", 0.6717, 0.0379, 0.5309], ["Al", 0.0831, 0.068, 0.7435], ["O", 0.5479, 0.5688, 0.7203], ["O", 0.5963, 0.7541, 0.529], ["O", 0.3876, 0.3781, 0.9839], ["O", 0.0015, 0.3666, 0.5924], ["O", 0.1995, 0.9705, 0.8168], ["O", 0.8136, 0.8752, 0.5491], ["Al", 0.6578, 0.5515, 0.7572], ["Al", 0.0556, 0.01, 0.8347], ["O", 0.2973, 0.2344, 0.9086], ["Al", 0.2663, 0.8422, 0.6178], ["O", 0.5784, 0.8705, 0.8878], ["O", 0.2205, 0.5045, 0.9439], ["O", 0.9925, 0.8656, 0.8376], ["O", 0.984, 0.6031, 0.8208], ["Zr", 0.3369, 0.3922, 0.8048], ["O", 0.4331, 0.4636, 0.4683], ["O", 0.3882, 0.556, 0.7961], ["Al", 0.9383, 0.2513, 0.8114], ["O", 0.5067, 0.3018, 0.8098], ["O", 0.8036, 0.7389, 0.865], ["Al", 0.2749, 0.5304, 0.8946], ["Al", 0.4653, 0.4287, 0.5195], ["Al", 0.6088, 0.0242, 0.703], ["O", 0.3327, 0.9881, 0.8831], ["Al", 0.2628, 0.2415, 0.7118], ["O", 0.5953, 0.6066, 0.6286], ["O", 0.6597, 0.3774, 0.6718], ["O", 0.5892, 0.1301, 0.8852], ["O", 0.3854, 0.8858, 0.4474], ["Al", 0.8987, 0.7443, 0.5336], ["O", 0.9394, 0.8023, 0.7507], ["O", 0.3348, 0.7088, 0.5914], ["O", 0.1001, 0.7086, 0.9784], ["O", 0.1216, 0.2203, 0.7352], ["O", 0.2649, 0.2204, 0.8296], ["O", 0.5471, 0.8644, 0.5919], ["O", 0.1162, 0.8233, 0.6235], ["O", 0.4083, 0.4488, 0.8794], ["Al", 0.6583, 0.9986, 0.9065], ["Al", 0.8943, 0.2479, 0.5867], ["O", 0.8299, 0.2114, 0.7214], ["N", 0.6054, 0.513, 0.5342], ["O", 0.311, 0.1208, 0.6792], ["O", 0.6647, 0.9981, 0.9596], ["Zr", 0.5192, 0.6608, 0.58], ["O", 0.1806, 0.4614, 0.7719], ["O", 0.6528, 0.6002, 0.8965], ["O", 0.2966, 0.9389, 0.956], ["Al", 0.5568, 0.5121, 0.6713], ["O", 0.1094, 0.0965, 0.8795], ["Al", 0.9034, 0.6157, 0.8685], ["O", 0.0429, 0.2957, 0.9435], ["Zr", 0.4741, 0.2698, 0.9059], ["O", 0.8791, 0.4038, 0.447], ["Al", 0.6791, 0.3589, 0.531], ["O", 0.311, 0.0028, 0.6034], ["O", 0.5246, 0.2823, 0.5258], ["O", 0.788, 0.6141, 0.741], ["O", 0.2674, 0.2786, 0.6124], ["O", 0.263, 0.7005, 0.4804], ["N", 0.9787, 0.0943, 0.7929], ["N", 0.1612, 0.5167, 0.6242], ["O", 0.6236, 0.5317, 0.8143], ["O", 0.6255, 0.621, 0.9897], ["O", 0.3671, 0.2723, 0.7506], ["O", 0.8735, 0.4711, 0.887], ["Al", 0.1726, 0.2467, 0.8745], ["Al", 0.1237, 0.6499, 0.4973], ["Al", 0.1973, 0.0158, 0.9191], ["Al", 0.2348, 0.1297, 0.6285], ["O", 0.1436, 0.1036, 0.9721], ["Al", 0.339, 0.9691, 0.7028], ["O", 0.4693, 0.7682, 0.9597], ["O", 0.3839, 0.4754, 0.5668], ["O", 0.0364, 0.5634, 0.7243], ["Al", 0.9145, 0.6634, 0.7194], ["Al", 0.1795, 0.6079, 0.7457], ["Zr", 0.912, 0.8596, 0.9033], ["Al", 0.0696, 0.4638, 0.8154], ["Al", 0.6522, 0.8906, 0.5508], ["O", 0.2096, 0.3789, 0.6905], ["O", 0.4396, 0.0585, 0.8014], ["Al", 0.9392, 0.332, 0.9053], ["O", 0.8046, 0.988, 0.8868], ["O", 0.0977, 0.8885, 0.9157], ["O", 0.1432, 0.5603, 0.5434], ["Al", 0.6829, 0.2883, 0.6249], ["N", 0.1295, 0.1046, 0.4513], ["O", 0.3716, 0.8722, 0.6595], ["O", 0.0285, 0.7664, 0.5075], ["O", 0.3842, 0.8239, 0.7907], ["Al", 0.0031, 0.7549, 0.7993], ["Al", 0.6423, 0.7414, 0.8611], ["O", 0.9804, 0.3739, 0.7804], ["Al", 0.4561, 0.6924, 0.8074], ["O", 0.5461, 0.2383, 0.96], ["Al", 0.2555, 0.57, 0.5808], ["Al", 0.8939, 0.8986, 0.707], ["N", 0.6306, 0.3699, 0.877], ["O", 0.4861, 0.9569, 0.7297]]}, "definitions": "The barrier for holes is the channel's valence edge less the insulator's, and that for electrons is the insulator's conduction edge less the channel's. By our own rule, the glass's valence edge passes over one filled level for every 20 anions, which in oxides usually puts it 0.2 to 0.7 eV under the highest, and with nitrogen can put it further. Its conduction edge passes over up to as many empty levels that are spread over fewer than ten atoms.", "run_times": ["r²SCAN and HSE06 on the channel's crystal in our DFT code (8 atoms): 40 s on 16 vCPUs (AMD EPYC).", "melt, quench and vibrations of the glass with PET-MAD, 6 runs (124 atoms): 1,903 to 2,320 s each on 4 vCPUs (AMD EPYC).", "r²SCAN relaxation of the glass in our DFT code, 6 runs (124 atoms): 121 to 415 s each on 16 vCPUs (AMD EPYC, Intel Xeon).", "levels of the glass in our DFT code, once with HSE06 and twice with dielectric-dependent PBE0, 6 runs (124 atoms): 159 to 319 s each on 16 vCPUs (AMD EPYC, Intel Xeon).", "melt and quench of the insulator on the channel with PET-MAD, 10 runs (247 atoms): 675 to 2,429 s each on 16 vCPUs (AMD EPYC, Intel Xeon).", "r²SCAN relaxation of the stack in our DFT code, 10 runs (247 atoms): 156 to 357 s each on 16 vCPUs (AMD EPYC, Intel Xeon)."]}